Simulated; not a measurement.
{"material": "amorphous SiO₂/largely crystalline HfO₂ with an oxide layer of 75% V and 25% Sn", "family": "dipole layers between amorphous silica and largely crystalline hafnia", "design": {"dopant": "Sn", "codopant": "V", "share": 75}, "added_cations_1e14_per_cm2": {"Sn": 1.81, "V": 5.44}, "method": "Learned potentials made this structure. NEP89 quenched the two films, and PET-MAD relaxed them, and then, with every mass set to 25 u, melted the middle of the stack at 5000 K, held it at 3200 K for 4.5 ps, cooled it to 1400 K in 9 ps and then to 100 K, and relaxed it. r²SCAN at 500 eV (PAW, Γ point, dipole correction) then relaxed it for up to 12 steps, towards 0.12 eV/Å. Atoms tagged 0 stayed where the potentials put them, and those tagged 2 moved as one body. The undoped stacks' and crystalline oxides' values were calculated beforehand in the DFT code, with the same PAW files. A threshold shift is the vacuum step of a blank, which is the same stack with a layer of HfO₂, less this stack's.", "check_against_measurements": "This method missed its check: for six elements, differences between mean shifts were 0.32 V off, where 0.25 was allowed and predicting no change gives 0.44. That supports a large change's direction, and not its size. The other quantities are unchecked. No measured shift was compared for Sn. No measured shift was compared for V.", "limits": "There is no silicon channel, gate metal or fixed charge, and the layer was put at the interface by hand. The potentials have no explicit long-range electrostatics. PET-MAD's energies favour large dipoles more than r²SCAN's do, so it probably exaggerates differences between layers. The slab's free faces can set its gap. The melt's height is fixed by an assumed volume for each oxide, which the added thickness mostly repeats.", "note": "This is one small glass. Its step scatters from glass to glass by 0.6 to 1.2 V, depending on the layer, so only the mean of many is a prediction. A state's shares are as the DFT code divides it among the atoms, and another division would give other shares.", "zero_of_the_shifts": "The blank only adds HfO₂ to HfO₂, which should shift nothing, yet its vacuum step lies 0.26 ± 0.05 V from that of the stack with no layer, for an unknown cause. So the zero of these shifts is unsure by about that much, and those from the blank were mostly more negative than the measured ones. This layer's mean shift is negative from the blank and positive from the stack with no layer, so the calculation doesn't show which way it moves a threshold.", "threshold_shift_of_all_cells_V": {"mean": -0.144, "standard_error": 0.078, "cells": 119, "mean_from_the_stack_with_no_layer": 0.134}, "r2SCAN": {"vacuum_step_hafnia_less_silica_eV": -1.884, "slab_gap_eV": 2.084, "highest_filled_state_shares": {"O": 0.96, "Si": 0.03, "Hf": 0.01, "Sn": 0.0, "V": 0.0}, "lowest_empty_state_shares": {"O": 0.23, "Si": 0.0, "Hf": 0.02, "Sn": 0.01, "V": 0.74}, "threshold_shift_V": 0.502, "largest_force_left_eV_per_angstrom": 0.105, "dopants": {"Sn": {"effective_coordination_number": 5.35, "oxygen_bond_angstrom": 2.03, "share_of_its_oxygens_on_Si": 0.0, "share_of_its_oxygens_on_Hf": 0.64}, "V": {"effective_coordination_number": 3.8, "oxygen_bond_angstrom": 1.735, "share_of_its_oxygens_on_Si": 0.32, "share_of_its_oxygens_on_Hf": 0.4}}, "Si_O_Si_bridges": 43, "oxygens_on_one_Si": 10, "O_O_bonds": 0}, "structure_from_the_learned_potentials": {"cell_angstrom": [10.5, 10.5, 30.0], "elements": "O O O O O O O O Si O Si O O O Si O Si O O Si O Si O O Si Si Si O O O Si O O O Si O Si O O O Si O O O O O O O O Si Si Si Si O Si O O O O Si O O Si O Si O Si O O O Si Si Hf O O Hf Hf O O O O Hf O O O O O Hf O Hf O O O O Hf O O Hf O Hf O Hf O O O O O O Hf O O O O Hf Hf Hf O Hf O O Hf O O O Hf O Hf O O O Hf Hf O O Hf O Hf O O O Hf O Hf O O Sn Sn O O V O V O O O O O V O V O V O O V O O O O O O", "tags": "001010101101101100101000000111100101010101101000101000101111001110101011212122221212212111121121211212122211222212112122112122122122112111121211111111111111111111111111111", "positions_angstrom": [[5.346, 7.885, 5.558], [6.791, 5.822, 5.959], [9.939, 9.533, 12.219], [0.037, 2.566, 6.774], [6.021, 6.636, 11.402], [3.437, 4.273, 8.193], [8.619, 7.462, 10.969], [1.665, 0.792, 5.806], [3.164, 0.496, 13.219], [5.84, 0.452, 9.989], [1.586, 2.216, 6.568], [7.538, 5.072, 10.196], [0.62, 8.895, 14.507], [2.336, 8.826, 7.305], [7.104, 10.179, 9.353], [1.797, 3.843, 9.856], [7.77, 0.373, 6.407], [4.191, 5.452, 5.935], [8.084, 5.753, 12.784], [1.474, 7.513, 7.781], [3.275, 3.682, 17.084], [8.383, 5.905, 6.228], [7.542, 0.557, 8.003], [5.347, 9.317, 7.755], [9.937, 8.491, 6.018], [5.214, 8.133, 8.87], [2.143, 9.734, 5.944], [1.047, 5.716, 11.531], [4.938, 8.656, 12.59], [4.196, 8.044, 10.095], [0.832, 9.423, 12.982], [5.153, 6.782, 7.954], [8.458, 3.424, 8.094], [4.33, 5.925, 16.097], [2.932, 2.97, 9.008], [3.804, 0.39, 11.72], [5.375, 6.476, 6.357], [7.5, 8.929, 12.725], [8.534, 5.994, 7.854], [1.701, 8.321, 12.158], [9.028, 3.075, 6.596], [8.338, 10.127, 10.4], [10.017, 4.903, 9.581], [8.937, 9.77, 6.108], [3.488, 6.468, 12.078], [9.098, 7.178, 5.482], [3.725, 9.862, 5.503], [1.899, 6.135, 7.002], [1.56, 0.377, 12.964], [8.52, 4.809, 8.964], [8.597, 8.997, 11.547], [2.922, 4.879, 6.762], [5.168, 9.394, 6.126], [10.449, 7.977, 7.473], [6.182, 8.808, 13.618], [0.84, 8.941, 5.24], [6.704, 8.563, 9.426], [9.578, 4.433, 14.55], [6.181, 10.025, 14.633], [1.924, 6.73, 12.415], [6.382, 10.398, 5.693], [2.355, 1.893, 7.955], [4.644, 7.45, 11.568], [4.02, 2.286, 9.912], [8.062, 4.715, 13.997], [8.192, 1.866, 5.899], [4.838, 1.308, 10.889], [2.261, 3.598, 5.971], [1.482, 6.77, 9.266], [8.988, 4.465, 5.744], [1.018, 5.302, 9.975], [7.583, 6.254, 11.33], [3.862, 2.386, 24.335], [3.478, 9.989, 14.456], [2.573, 4.139, 24.705], [5.328, 7.703, 18.943], [1.196, 4.138, 23.236], [0.074, 9.388, 22.939], [7.854, 5.881, 22.745], [7.849, 9.383, 22.744], [7.309, 1.977, 18.962], [3.859, 9.386, 24.336], [1.692, 5.509, 16.183], [5.327, 5.887, 22.938], [5.013, 7.636, 24.756], [1.758, 5.258, 18.821], [2.6, 9.386, 22.753], [5.453, 4.387, 19.506], [4.731, 2.451, 19.37], [2.337, 9.662, 17.389], [6.551, 9.177, 19.549], [7.818, 7.635, 24.697], [6.79, 0.724, 21.075], [4.11, 7.648, 20.641], [1.196, 7.639, 23.237], [8.767, 7.655, 20.942], [2.568, 0.636, 24.707], [2.841, 9.255, 20.706], [1.577, 7.578, 21.138], [3.864, 5.886, 24.333], [6.798, 4.02, 21.01], [6.448, 4.137, 23.23], [1.572, 0.652, 21.126], [10.259, 7.639, 24.76], [5.015, 4.136, 24.758], [2.57, 7.639, 24.709], [3.281, 0.883, 16.784], [0.24, 3.712, 17.291], [9.107, 9.386, 24.328], [2.604, 5.89, 22.752], [0.077, 2.388, 22.939], [5.323, 9.388, 22.94], [3.874, 4.271, 20.86], [9.109, 2.387, 24.329], [5.65, 0.595, 19.308], [0.266, 0.616, 19.469], [5.01, 0.637, 24.76], [3.112, 2.28, 20.666], [7.817, 0.639, 24.693], [10.257, 0.637, 24.757], [4.828, 0.691, 15.46], [9.392, 0.728, 21.081], [7.82, 4.139, 24.706], [4.073, 0.429, 20.665], [6.44, 0.638, 23.228], [7.851, 2.395, 22.745], [8.281, 9.534, 20.58], [0.08, 5.889, 22.944], [10.262, 4.135, 24.759], [1.31, 4.278, 21.012], [1.194, 0.638, 23.235], [9.109, 5.885, 24.331], [0.802, 0.57, 17.404], [9.379, 9.805, 19.012], [6.443, 7.638, 23.227], [1.885, 2.306, 19.11], [2.704, 5.947, 20.538], [7.412, 3.331, 13.478], [0.903, 2.386, 15.206], [2.602, 2.384, 22.753], [8.297, 5.813, 20.656], [5.324, 2.388, 22.94], [8.271, 2.367, 20.698], [5.926, 0.774, 17.253], [3.942, 1.821, 13.867], [1.848, 2.26, 17.071], [6.927, 2.54, 17.025], [5.816, 2.484, 15.303], [9.67, 5.449, 19.102], [0.174, 4.169, 19.554], [7.214, 5.188, 15.313], [0.896, 7.336, 15.346], [1.497, 6.43, 13.932], [9.962, 6.936, 15.873], [9.896, 2.566, 19.312], [4.987, 4.435, 13.406], [2.032, 7.92, 16.632], [2.892, 5.316, 17.234], [5.68, 2.221, 11.906], [10.081, 3.276, 15.762], [9.378, 4.104, 21.053], [5.956, 6.336, 15.831], [6.31, 7.278, 17.173], [8.702, 2.33, 16.124], [5.645, 3.012, 13.486], [4.108, 5.946, 18.751], [6.529, 6.254, 19.812], [4.106, 9.33, 18.467], [6.277, 4.257, 17.699], [1.578, 9.462, 19.197], [6.076, 7.416, 14.502]]}, "structure_after_r2SCAN": {"cell_angstrom": [10.5, 10.5, 30.0], "elements": "O O O O O O O O Si O Si O O O Si O Si O O Si O Si O O Si Si Si O O O Si O O O Si O Si O O O Si O O O O O O O O Si Si Si Si O Si O O O O Si O O Si O Si O Si O O O Si Si Hf O O Hf Hf O O O O Hf O O O O O Hf O Hf O O O O Hf O O Hf O Hf O Hf O O O O O O Hf O O O O Hf Hf Hf O Hf O O Hf O O O Hf O Hf O O O Hf Hf O O Hf O Hf O O O Hf O Hf O O Sn Sn O O V O V O O O O O V O V O V O O V O O O O O O", "tags": "001010101101101100101000000111100101010101101000101000101111001110101011212122221212212111121121211212122211222212112122112122122122112111121211111111111111111111111111111", "positions_angstrom": [[5.346, 7.885, 5.558], [6.791, 5.822, 5.959], [9.959, 9.526, 12.26], [0.037, 2.566, 6.774], [6.035, 6.632, 11.466], [3.437, 4.273, 8.193], [8.621, 7.448, 11.039], [1.665, 0.792, 5.806], [3.187, 0.533, 13.242], [5.926, 0.539, 10.076], [1.586, 2.216, 6.568], [7.559, 5.073, 10.223], [0.684, 8.925, 14.536], [2.336, 8.826, 7.305], [7.125, 10.204, 9.384], [1.805, 3.849, 9.868], [7.77, 0.373, 6.407], [4.191, 5.452, 5.935], [8.067, 5.706, 12.852], [1.474, 7.513, 7.781], [3.195, 3.664, 17.252], [8.383, 5.905, 6.228], [7.542, 0.557, 8.003], [5.347, 9.317, 7.755], [9.937, 8.491, 6.018], [5.214, 8.133, 8.87], [2.143, 9.734, 5.944], [1.088, 5.73, 11.554], [4.978, 8.735, 12.542], [4.204, 8.017, 10.101], [0.864, 9.442, 13.003], [5.153, 6.782, 7.954], [8.458, 3.424, 8.094], [4.286, 5.922, 16.249], [2.932, 2.97, 9.008], [3.841, 0.477, 11.755], [5.375, 6.476, 6.357], [7.533, 8.939, 12.793], [8.534, 5.994, 7.854], [1.722, 8.331, 12.185], [9.028, 3.075, 6.596], [8.371, 10.104, 10.42], [10.02, 4.918, 9.592], [8.937, 9.77, 6.108], [3.524, 6.507, 12.158], [9.098, 7.178, 5.482], [3.725, 9.862, 5.503], [1.899, 6.135, 7.002], [1.587, 0.398, 12.977], [8.52, 4.809, 8.964], [8.612, 8.993, 11.59], [2.922, 4.879, 6.762], [5.168, 9.394, 6.126], [10.449, 7.977, 7.473], [6.168, 8.926, 13.628], [0.84, 8.941, 5.24], [6.681, 8.598, 9.461], [9.48, 4.491, 14.783], [6.186, 10.204, 14.578], [1.95, 6.742, 12.458], [6.382, 10.398, 5.693], [2.355, 1.893, 7.955], [4.67, 7.472, 11.587], [4.049, 2.311, 9.901], [7.992, 4.755, 14.14], [8.192, 1.866, 5.899], [4.881, 1.398, 10.93], [2.261, 3.598, 5.971], [1.484, 6.775, 9.271], [8.988, 4.465, 5.744], [1.024, 5.311, 9.991], [7.592, 6.23, 11.386], [3.839, 2.352, 24.542], [3.514, 10.004, 14.452], [2.55, 4.105, 24.912], [5.299, 7.672, 19.113], [1.174, 4.104, 23.442], [0.052, 9.354, 23.145], [7.831, 5.847, 22.951], [7.826, 9.349, 22.95], [7.295, 1.831, 19.126], [3.836, 9.352, 24.542], [1.656, 5.55, 16.331], [5.305, 5.853, 23.144], [4.99, 7.602, 24.963], [1.74, 5.261, 18.996], [2.578, 9.352, 22.959], [5.413, 4.372, 19.676], [4.698, 2.419, 19.573], [2.301, 9.649, 17.6], [6.507, 9.146, 19.738], [7.796, 7.601, 24.903], [6.74, 0.691, 21.278], [4.067, 7.616, 20.808], [1.173, 7.605, 23.443], [8.669, 7.617, 21.176], [2.545, 0.602, 24.913], [2.799, 9.226, 20.914], [1.548, 7.543, 21.343], [3.842, 5.852, 24.54], [6.772, 3.988, 21.184], [6.425, 4.103, 23.437], [1.537, 0.619, 21.333], [10.236, 7.605, 24.967], [4.992, 4.102, 24.964], [2.548, 7.605, 24.915], [3.185, 0.84, 16.863], [0.184, 3.738, 17.522], [9.084, 9.352, 24.534], [2.582, 5.856, 22.958], [0.054, 2.354, 23.146], [5.3, 9.354, 23.147], [3.847, 4.251, 21.058], [9.086, 2.353, 24.535], [5.597, 0.545, 19.486], [0.217, 0.572, 19.684], [4.988, 0.603, 24.966], [3.082, 2.258, 20.86], [7.794, 0.605, 24.899], [10.235, 0.603, 24.963], [4.771, 0.698, 15.549], [9.347, 0.7, 21.284], [7.797, 4.105, 24.912], [4.031, 0.393, 20.852], [6.418, 0.604, 23.434], [7.828, 2.361, 22.951], [8.229, 9.5, 20.782], [0.057, 5.855, 23.15], [10.239, 4.101, 24.965], [1.282, 4.239, 21.188], [1.171, 0.604, 23.441], [9.086, 5.851, 24.537], [0.741, 0.561, 17.624], [9.367, 9.719, 19.242], [6.42, 7.604, 23.433], [1.857, 2.284, 19.301], [2.68, 5.919, 20.726], [7.352, 3.338, 13.719], [0.824, 2.434, 15.412], [2.58, 2.35, 22.96], [8.247, 5.774, 20.854], [5.302, 2.354, 23.146], [8.216, 2.328, 20.884], [5.827, 0.717, 17.395], [3.929, 1.858, 13.954], [1.784, 2.238, 17.256], [6.864, 2.45, 17.201], [5.718, 2.513, 15.496], [9.635, 5.438, 19.314], [0.123, 4.139, 19.739], [7.108, 5.341, 15.401], [0.936, 7.386, 15.4], [1.524, 6.458, 13.991], [9.981, 7.018, 15.893], [9.84, 2.532, 19.505], [4.947, 4.469, 13.586], [2.044, 7.966, 16.716], [2.837, 5.311, 17.394], [5.637, 2.354, 11.99], [10.011, 3.331, 15.98], [9.348, 4.064, 21.258], [5.858, 6.473, 15.902], [6.24, 7.322, 17.3], [8.656, 2.356, 16.329], [5.578, 3.033, 13.633], [4.091, 5.907, 18.914], [6.484, 6.23, 19.996], [4.074, 9.305, 18.635], [6.339, 4.168, 17.942], [1.542, 9.436, 19.4], [5.941, 7.605, 14.613]]}, "run_times": ["melt and quench of 2 cells with the learned potential PET-MAD, 64 runs (171 atoms): 2,137 to 6,844 s each on 4 vCPUs (AMD EPYC, Intel Xeon).", "r²SCAN relaxation, 128 runs (171 atoms): 112 to 1,856 s each on 16 vCPUs (AMD EPYC, Intel Xeon).", "HSE06 single point, 4 runs (171 atoms): 634 to 1,281 s each on 16 vCPUs (AMD EPYC, Intel Xeon)."]}